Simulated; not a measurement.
{"formula": "NdTiGe", "space_group": "P4/nmm", "property": "optical response and colour of a metal", "method": {"name": "r²SCAN", "program": "our DFT code", "known_error": "In our tests on 21 metals, its reflectance near 633 nm missed the measured one by 4 percentage points in the median, but by 19 to 28 in copper, TiN and AuAl₂, and in an earlier test by 38 in VN."}, "notes": ["The spectrum is that of independent particles, without local fields or spin–orbit coupling. The free electrons' damping isn't calculated, but taken as 0.1 eV. The transitions between bands are smeared by 0.1 eV, and their lifetimes, which would smooth peaks and dips, are left out.", "A reflectance is a flat surface's at normal incidence, and the colour is that of its mirror reflection in daylight. They and ε are means over polarisations. The film is free-standing and has that mean ε, and the sunlight is AM1.5G. The sphere is far smaller than the wavelength, and a value for a range is a mean over photon energy.", "These are the figures of the magnetic order that is given, and can change much with that order. The plasma energy and colour can be far off if the moments are false. The 4f electrons of Nd are held in the core, so every transition from or to them is missing.", "The lowest plasmon is taken as the first energy at which ε₁ rises through zero with an ε₂ under 2, or under 5 if that zero is sharp. The strongest peak of energy loss can lie far higher. Over 8 eV ε₁ often grazes zero, so the plasmon can be many eV wide, and another zero could have counted. Its energy hasn't been tested against measurement.", "The remaining notes are on the crystal's structure and ground state.", "A real form can lie above another if it is made at high pressure or temperature. DFT can also misrank two forms, as r²SCAN puts rutile above anatase, and hcp Co above bcc.", "Nd is calculated as trivalent, with its 4f electrons held in the core, so their moment and levels are left out. Its PAW file is pslibrary's, regenerated with an added f projector that was set by agreement with VASP.", "A non-collinear magnetic order, of which none was calculated, may be lower.", "r²SCAN can give a metal moments that are too large, or that the real one lacks, and can choose the wrong order."], "caution": "The crystal's structure or ground state is in some doubt; see the notes after the results.", "structure": {"origin_choice": 2, "cell": {"a": 4.113, "c": 8.051}, "sites": [["Nd", "2c", 0.25, 0.25, 0.3506], ["Ti", "2a", 0.75, 0.25, 0], ["Ge", "2c", 0.25, 0.25, 0.7773]], "relaxed_in": "r²SCAN", "starting_structure": "a measured one from the Crystallography Open Database"}, "values": {"unscreened_plasma_energy_of_free_electrons_eV": 2.89, "least_unscreened_plasma_energy_over_polarisations_eV": 2.37, "polarisation_of_plasmon_and_onset": "across c", "lowest_plasmon_eV": 14.82, "interband_onset_eV": null, "reflectance_percent": {"450 nm": 44, "550 nm": 46, "633 nm": 46, "650 nm": 46}, "permittivity_at_633_nm": {"ε1": 9.4, "ε2": 17}, "interband_ε2": {"0.5 eV": 11, "0.75 eV": 22, "1 eV": 19, "1.25 eV": 15, "1.5 eV": 14, "2 eV": 17, "3 eV": 11, "5 eV": 8.9}, "colour_CIELAB": {"L*": 74, "a*": -3, "b*": 3, "C*": 4}, "sunlight_absorbed_by_an_opaque_piece_percent": 54, "daylight_through_a_10_nm_film_percent": 25, "width_of_hyperbolic_range_eV": 0.0, "absorption_of_a_small_sphere_in_water_um2_per_um3": {"400 to 700 nm": 15, "700 to 1350 nm": 5.5}, "mean_interband_ε2_from_800_to_2500_nm": 17}, "ground_state": {"method": "r²SCAN", "program": "our DFT code", "energy_above_hull_meV_per_atom": 8, "magnetic_order_without_4f_moments": "ferromagnetic", "kind_of_order_is_decided_in_this_method": false}, "notes_on_the_results": {"notes": ["The free electrons' plasma energy is 2.89 eV (3.1 across c and 2.4 along c). The plasmon is given for light polarised across c, where the crystal conducts best. That polarisation's ε₁ first rises through zero at 0.57 eV, but with an ε₂ of 17 that is too damped to count as a plasmon. The lowest zero that is sharp, or has little loss, is the plasmon at 14.82 eV.", "Up to 8 eV, the mean ε₂ of the transitions between bands has local peaks of 22 at 0.8 eV and 18 at 2.3 eV. For light polarised across c, the ε₂ of the transitions between bands is already over 1 at 0.3 eV, the lowest energy that is looked at, so no onset is given. A clear window, in which it stays under 1 just above the plasmon, is looked for only where the plasmon lies under 5 eV.", "At 633 nm, depending on the polarisation, it reflects 47% across c and 44% along c, a contrast of 4 points by the unrounded values.", "The absorption of a small sphere of it in water has no strong, clear peak between 0.5 and 5 eV, but rises to 54 μm² per μm³ by 5 eV. The sphere's plasmon needs ε₁ near −3.5 and a small ε₂.", "From 3.99 eV to 5.24 eV, ε₁ is negative for one polarisation and positive for another, and that is the widest of several such stretches. But to count as hyperbolic it has to be larger in size than ε₂ in both, and no such range is 0.05 eV wide. Within that stretch it comes nearest at 4.60 eV, where ε is −0.97 + 9.2i across c and 3.1 + 12i along c.", "The remaining notes are on the crystal's structure and ground state.", "The crystal lies 8 meV per atom above another structure of this formula, one built by analogy in space group I4/mmm.", "The magnetic order is undecided, since the lowest states are too close to rank with confidence."]}, "run_times": {"this_property": ["Our DFT code, r²SCAN single point with independent-particle optics (6 atoms, 720 k-points, 59 empty bands, spin-polarised): 13 min on 4 vCPUs (AMD EPYC)."]}}